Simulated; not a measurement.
{"formula": "Ni2TaSn", "space_group": "P6_3/mmc", "property": "optical response and colour of a metal", "method": {"name": "r²SCAN", "program": "dft", "known_error": "In our tests on 21 metals, its reflectance near 633 nm missed the measured one by 4 percentage points in the median, but by 19 to 28 in copper, TiN and AuAl₂, and in an earlier test by 38 in VN."}, "notes": ["The spectrum is that of independent particles, without local fields or spin–orbit coupling. The free electrons' damping isn't calculated, but taken as 0.1 eV. The transitions between bands are smeared by 0.1 eV, and their lifetimes, which would smooth peaks and dips, are left out.", "A reflectance is a flat surface's at normal incidence, and the colour is that of its mirror reflection in daylight. They and ε are means over polarisations. The film is free-standing and has that mean ε, and the sunlight is AM1.5G. The sphere is far smaller than the wavelength, and a value for a range is a mean over photon energy. The dip is the lowest clear local minimum from 390 to 750 nm, and its place is only rough.", "The lowest plasmon is taken as the first energy at which ε₁ rises through zero with an ε₂ under 2, or under 5 if that zero is sharp. The strongest peak of energy loss can lie far higher. Over 8 eV ε₁ often grazes zero, so the plasmon can be many eV wide, and another zero could have counted. Its energy hasn't been tested against measurement."], "values": {"unscreened_plasma_energy_of_free_electrons_eV": 3.03, "least_unscreened_plasma_energy_over_polarisations_eV": 2.86, "polarisation_of_plasmon_and_onset": "none, as they are those of the mean ε", "lowest_plasmon_eV": 16.61, "interband_onset_eV": null, "reflectance_percent": {"450 nm": 50, "550 nm": 53, "633 nm": 47, "650 nm": 46}, "permittivity_at_633_nm": {"ε1": 17, "ε2": 17}, "dip_in_reflectance": {"wavelength_nm": 660, "reflectance_percent": 46}, "interband_ε2": {"0.5 eV": 18, "0.75 eV": 13, "1 eV": 28, "1.25 eV": 23, "1.5 eV": 22, "2 eV": 18, "3 eV": 21, "5 eV": 11}, "colour_CIELAB": {"L*": 77, "a*": -4, "b*": 2, "C*": 5}, "sunlight_absorbed_by_an_opaque_piece_percent": 49, "daylight_through_a_10_nm_film_percent": 18, "width_of_hyperbolic_range_eV": 0.0, "absorption_of_a_small_sphere_in_water_um2_per_um3": {"400 to 700 nm": 8.9, "700 to 1350 nm": 3.8}, "mean_interband_ε2_from_800_to_2500_nm": 20}, "structure": {"cell": {"a": 4.177, "c": 7.798}, "sites": [["Ni", "4f", "1/3", "2/3", 0.5947], ["Ta", "2c", "1/3", "2/3", 0.25], ["Sn", "2a", 0, 0, 0]], "relaxed_in": "r²SCAN", "starting_structure": "a calculated one from the Alexandria database"}, "ground_state": {"method": "r²SCAN", "program": "dft", "energy_above_hull_meV_per_atom": 56, "magnetic_order": "none"}, "notes_on_the_results": {"notes": ["The free electrons' plasma energy is 3.03 eV (3.1 across c and 2.9 along c). The mean ε₁ first rises through zero at 0.55 eV, but with an ε₂ of 22 that is too damped to count as a plasmon. The lowest zero that is sharp, or has little loss, is the plasmon at 16.61 eV. By axis, the lowest plasmons are: none under 8 eV (a zero at 0.56 eV is too damped) across c and 7.55 eV (a zero at 0.53 eV is too damped) along c.", "Up to 8 eV, the mean ε₂ of the transitions between bands has local peaks of 27 at 1.1 eV and 26 at 2.3 eV. It is already over 1 at 0.3 eV, the lowest energy that is looked at, so no onset is given. A clear window, in which it stays under 1 just above the plasmon, is looked for only where the plasmon lies under 5 eV.", "The absorption of a small sphere of it in water has no strong, clear peak between 0.5 and 5 eV, but rises to 49 μm² per μm³ by 5 eV. The sphere's plasmon needs ε₁ near −3.5 and a small ε₂.", "From 3.62 eV to 4.15 eV, ε₁ is negative for one polarisation and positive for another, and that is the widest of several such stretches. But to count as hyperbolic it has to be larger in size than ε₂ in both, and no such range is 0.05 eV wide. Within that stretch it comes nearest at 3.80 eV, where ε is 2.0 + 18i across c and −1.8 + 16i along c."]}, "run_times": {"this_property": ["r²SCAN single point with independent-particle optics (8 atoms, 726 k-points, 131 bands, k·p interpolation between the k-points): 85 s on 4 vCPUs (AMD EPYC)."]}}